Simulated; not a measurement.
{"formula": "LiAl(PO4)(OH)", "space_group": "P-1", "property": "Raman spectrum", "method": {"name": "harmonic modes at Γ, from force constants, Born charges and Raman tensors by perturbation theory in r²SCAN, with Placzek's formula for a powder's areas at 532 nm and 300 K, off resonance", "program": "The DFT code, with our own scripts for the modes, their symmetries and their areas", "known_error": "In our tests on 40 insulators, half of 110 measured Raman lines were met within 1.4%, and nine in ten within 7%; the line of largest area was the one that is measured strongest in 8 of 10 crystals (whose spectra we took from memory), and no efficiency was set against a measured one."}, "notes": ["Strongest means of largest area. Widths aren't calculated, and a narrow line may stand taller.", "Only a few kinds of bond are examined in naming a mode's motion, so it may also stretch others.", "The remaining notes are on the crystal's structure and ground state.", "The gap in r²SCAN is typically 20 to 30% too narrow, by our tests."], "structure": {"cell": {"a": 5.032, "b": 5.192, "c": 7.037, "alpha": 106.55, "beta": 109.33, "gamma": 97.93}, "sites": [["Li", "2i", 0.2508, 0.6088, 0.1837], ["Al", "1a", 0, 0, 0], ["Al", "1b", 0, 0, 0.5], ["H", "2i", 0.3407, 0.0703, 0.347], ["P", "2i", 0.3255, 0.6411, 0.7674], ["O", "2i", 0.1211, 0.673, 0.8905], ["O", "2i", 0.139, 0.9594, 0.2746], ["O", "2i", 0.2611, 0.7902, 0.6047], ["O", "2i", 0.3034, 0.3319, 0.6611], ["O", "2i", 0.3562, 0.2392, 0.0724]], "relaxed_in": "r²SCAN", "starting_structure": "a measured one from the Crystallography Open Database"}, "values": {"lines_allowed_by_symmetry": 24, "strongest_line_cm-1": 3543, "strongest_line_percent_of_area": 30, "strongest_line_efficiency_1e-9_per_cm_per_sr": 38, "total_efficiency_1e-9_per_cm_per_sr": 130, "lines": [{"frequency_cm-1": 142, "symmetry": "Ag", "area_percent_of_strongest": 7, "kinetic_energy_and_motion": "O 88%; turns PO₄ groups"}, {"frequency_cm-1": 181, "symmetry": "Ag", "area_percent_of_strongest": 4, "kinetic_energy_and_motion": "O 73%, P 19%; shifts PO₄ groups"}, {"frequency_cm-1": 204, "symmetry": "Ag", "area_percent_of_strongest": 4, "kinetic_energy_and_motion": "O 79%, P 19%; shifts PO₄ groups"}, {"frequency_cm-1": 259, "symmetry": "Ag", "area_percent_of_strongest": 6, "kinetic_energy_and_motion": "Li 85%"}, {"frequency_cm-1": 282, "symmetry": "Ag", "area_percent_of_strongest": 8, "kinetic_energy_and_motion": "O 94%; turns PO₄ groups"}, {"frequency_cm-1": 299, "symmetry": "Ag", "area_percent_of_strongest": 25, "kinetic_energy_and_motion": "O 76%, P 18%"}, {"frequency_cm-1": 316, "symmetry": "Ag", "area_percent_of_strongest": 3, "kinetic_energy_and_motion": "O 69%, P 23%"}, {"frequency_cm-1": 329, "symmetry": "Ag", "area_percent_of_strongest": 4, "kinetic_energy_and_motion": "O 63%, Li 27%"}, {"frequency_cm-1": 402, "symmetry": "Ag", "area_percent_of_strongest": 4, "kinetic_energy_and_motion": "O 49%, Li 47%"}, {"frequency_cm-1": 418, "symmetry": "Ag", "area_percent_of_strongest": 3, "kinetic_energy_and_motion": "O 67%, Li 25%"}, {"frequency_cm-1": 426, "symmetry": "Ag", "area_percent_of_strongest": 10, "kinetic_energy_and_motion": "O 93%; bends PO₄ groups"}, {"frequency_cm-1": 478, "symmetry": "Ag", "area_percent_of_strongest": 4, "kinetic_energy_and_motion": "Li 49%, O 48%"}, {"frequency_cm-1": 493, "symmetry": "Ag", "area_percent_of_strongest": 6, "kinetic_energy_and_motion": "O 80%, Li 19%; bends PO₄ groups"}, {"frequency_cm-1": 545, "symmetry": "Ag", "area_percent_of_strongest": 1, "kinetic_energy_and_motion": "O 89%; shifts OH groups"}, {"frequency_cm-1": 596, "symmetry": "Ag", "area_percent_of_strongest": 4, "kinetic_energy_and_motion": "O 77%, P 20%; bends PO₄ groups"}, {"frequency_cm-1": 622, "symmetry": "Ag", "area_percent_of_strongest": 5, "kinetic_energy_and_motion": "O 73%, P 24%; bends PO₄ groups"}, {"frequency_cm-1": 642, "symmetry": "Ag", "area_percent_of_strongest": 21, "kinetic_energy_and_motion": "O 74%, P 22%; bends PO₄ groups"}, {"frequency_cm-1": 814, "symmetry": "Ag", "area_percent_of_strongest": 8, "kinetic_energy_and_motion": "H 88%; turns OH groups"}, {"frequency_cm-1": 1002, "symmetry": "Ag", "area_percent_of_strongest": 44, "kinetic_energy_and_motion": "O 77%, P 21%; stretches P–O"}, {"frequency_cm-1": 1045, "symmetry": "Ag", "area_percent_of_strongest": 34, "kinetic_energy_and_motion": "O 72%, P 26%; stretches P–O"}, {"frequency_cm-1": 1054, "symmetry": "Ag", "area_percent_of_strongest": 18, "kinetic_energy_and_motion": "O 64%, P 34%; stretches P–O antisymmetrically"}, {"frequency_cm-1": 1111, "symmetry": "Ag", "area_percent_of_strongest": 7, "kinetic_energy_and_motion": "O 52%, P 32%, H 16%; stretches P–O antisymmetrically"}, {"frequency_cm-1": 1195, "symmetry": "Ag", "area_percent_of_strongest": 4, "kinetic_energy_and_motion": "H 76%, O 17%; turns OH groups"}, {"frequency_cm-1": 3543, "symmetry": "Ag", "area_percent_of_strongest": 100, "kinetic_energy_and_motion": "H 94%; stretches O–H"}], "optical_modes_by_where_symmetry_allows_them": {"Raman": "24Ag", "infrared": "27Au"}, "mean_electronic_permittivity": 2.64}, "ground_state": {"method": "r²SCAN", "program": "dft", "energy_above_hull_meV_per_atom": 0, "magnetic_order": "none"}, "notes_on_the_results": {"notes": ["In the vibration at 3543 cm⁻¹, with the largest move of an atom taken as 0.1 Å, the first-order changes of length include +0.11 Å for O–H (0.97 Å long).", "For the three strongest lines, the sites with at least 15% of the kinetic energy are: H (94%) in the Ag line at 3543 cm⁻¹; O1 (51%), P (21%) and O4 (20%) in the Ag line at 1002 cm⁻¹; O3 (38%), O5 (33%) and P (26%) in the Ag line at 1045 cm⁻¹. An element's sites are numbered in the structure's order.", "A separate calculation of its harmonic spectrum, by frozen waves, found no imaginary mode at its own wavevectors."]}, "run_times": {"this_property": ["r²SCAN DFPT Γ-point phonons, permittivity and Born charges with their ground state (18 atoms, 72 k-points, further k-points of its own for the field's response): 22 s on 16 vCPUs (AMD EPYC).", "r²SCAN DFPT Raman tensors and χ⁽²⁾ with their ground state (18 atoms, 3×3×3 k-mesh, 60-point k-mesh for the density and further k-points of its own for the field's response): 20 s on 16 vCPUs (AMD EPYC).", "Together these used 11 vCPU-minutes."]}}